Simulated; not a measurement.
{"formula": "Cu2CdSnSe2S2", "space_group": "C2", "property": "Seebeck coefficient against doping and temperature", "of": {"carriers": "electrons"}, "method": {"name": "Boltzmann equation at a constant relaxation time, on r²SCAN's bands with spin–orbit coupling", "program": "The DFT code and BoltzTraP2 26.3.1", "known_error": "In our tests on six undoped semimetals at 300 K, it had the wrong sign in four, and missed the measured coefficients by 9 to 177 μV/K. In later tests with the DFT code on ScAs and WSi₂, whose bands overlap by over 1 eV, it had the right signs, and missed their small coefficients by up to 7 μV/K. In our tests on 18 doped crystals with gaps under 1 eV in r²SCAN, it missed 76 measured coefficients by 24 μV/K in the median, and nine in ten by under 100."}, "notes": ["BoltzTraP2 interpolated the bands from 435 k-points that symmetry leaves distinct, and misses further points near the edges by about 2 meV.", "The undoped values hang on the gap, and the coefficient above all on the assumption that electrons and holes have the same relaxation time.", "Each mass is that of one parabolic band with as many electrons and the same conductivity or Seebeck coefficient. Those are of the electrons alone, and count the undoped crystal's own among them.", "The values without an axis are for grains of all orientations side by side. In so low a symmetry the axes are the conductivity's principal ones, which are found anew at each doping and temperature.", "While one sign of carrier conducts, the coefficient depends on how the relaxation time changes with energy, and not on its length. The second set of values has scattering in proportion to the density of states, which in doped crystals missed measurements by more, nearly always falling short, and sometimes had the wrong sign.", "Doping only moves the Fermi level in the static crystal's bands, which is crude at 10²¹ per cm³. Phonon drag and polarons are left out, and whether the crystal can be so doped or so heated isn't calculated.", "The remaining notes are on the crystal's structure and ground state.", "r²SCAN puts Cu's and Ag's filled d levels too high, so such a compound's gap is typically 0.6 to 1.1 eV too narrow, and can close."], "caution": "Some of these results are doubtful; see the notes after them.", "values": {"net_doping_per_cm3": [1e+18, 1e+19, 1e+20, 1e+21], "seebeck_coefficient_microvolt_per_K": {"300 K": [-132, -57, null, null], "600 K": [-93, -104, -57, null], "900 K": [-66, -94, -92, null]}, "seebeck_coefficient_with_scattering_by_density_of_states_microvolt_per_K": {"300 K": [-61, -5, null, null], "600 K": [-60, -22, 15, null], "900 K": [-47, -34, 16, null]}, "seebeck_coefficient_by_axis_microvolt_per_K": {"best conducting": {"300 K": [-132, -56, null, null], "600 K": [-104, -104, -54, null], "900 K": [-84, -102, -84, null]}, "second": {"300 K": [-132, -57, null, null], "600 K": [-86, -104, -59, null], "900 K": [-56, -89, -97, null]}, "third": {"300 K": [-132, -57, null, null], "600 K": [-87, -103, -59, null], "900 K": [-56, -88, -97, null]}}, "conductivity_over_relaxation_time_1e18_per_ohm_m_s": {"300 K": [0.39, 2.2, null, null], "600 K": [1.0, 2.1, 9.8, null], "900 K": [2.3, 2.8, 9.1, null]}, "conductivity_over_relaxation_time_by_axis_1e18_per_ohm_m_s": {"best conducting": {"300 K": [0.45, 2.5, null, null], "600 K": [1.1, 2.4, 11, null], "900 K": [2.5, 3.1, 10, null]}, "second": {"300 K": [0.36, 2.0, null, null], "600 K": [0.95, 1.9, 9.3, null], "900 K": [2.2, 2.6, 8.7, null]}, "third": {"300 K": [0.36, 2.0, null, null], "600 K": [0.95, 1.9, 9.1, null], "900 K": [2.2, 2.6, 8.6, null]}}, "undoped_seebeck_coefficient_microvolt_per_K": {"300 K": -152, "600 K": -83, "900 K": -62}, "undoped_seebeck_coefficient_with_scattering_by_density_of_states_microvolt_per_K": {"300 K": -137, "600 K": -67, "900 K": -48}, "undoped_seebeck_coefficient_by_axis_microvolt_per_K": {"best conducting": {"300 K": -159, "600 K": -96, "900 K": -81}, "second": {"300 K": -146, "600 K": -74, "900 K": -51}, "third": {"300 K": -151, "600 K": -75, "900 K": -51}}, "undoped_conductivity_over_relaxation_time_1e18_per_ohm_m_s": {"300 K": 0.14, "600 K": 0.94, "900 K": 2.3}, "undoped_conductivity_over_relaxation_time_by_axis_1e18_per_ohm_m_s": {"best conducting": {"300 K": 0.16, "600 K": 1.1, "900 K": 2.5}, "second": {"300 K": 0.13, "600 K": 0.89, "900 K": 2.2}, "third": {"300 K": 0.13, "600 K": 0.88, "900 K": 2.1}}, "undoped_carriers_of_each_sign_per_cm3": {"300 K": 3.1e+17, "600 K": 3.4e+18, "900 K": 1.2e+19}, "fermi_level_above_the_conduction_band_bottom_eV": {"300 K": [0.06, 0.2, null, null], "600 K": [0.1, 0.19, 0.49, null], "900 K": [0.16, 0.2, 0.46, null]}, "conductivity_mass_in_electron_masses": {"300 K": [0.076, 0.13, null, null], "600 K": [0.12, 0.14, 0.29, null], "900 K": [0.17, 0.18, 0.31, null]}, "seebeck_mass_in_electron_masses": {"300 K": [0.055, 0.089, null, null], "600 K": [0.08, 0.097, 0.21, null], "900 K": [0.11, 0.12, 0.24, null]}, "highest_power_factor_over_relaxation_time_1e10_W_per_m_K2_s": {"300 K": 0.72, "600 K": 3.3, "900 K": 8.9}, "doping_at_that_power_factor_per_cm3": {"300 K": 2e+18, "600 K": 1e+20, "900 K": 1e+20}, "seebeck_coefficient_at_that_power_factor_microvolt_per_K": {"300 K": -98, "600 K": -57, "900 K": -91}, "with_a_coefficient_of_at_least_100_microvolt_per_K": {"highest_power_factor_over_relaxation_time_1e10_W_per_m_K2_s": {"300 K": 0.72, "600 K": 2.3, "900 K": 5.9}, "doping_at_that_power_factor_per_cm3": {"300 K": 2e+18, "600 K": 1e+19, "900 K": 5e+19}, "seebeck_coefficient_at_that_power_factor_microvolt_per_K": {"300 K": -101, "600 K": -100, "900 K": -100}}, "gap_of_these_bands_eV": 0.12}, "structure": {"cell": {"a": 12.514, "b": 5.706, "c": 5.722, "beta": 116.73}, "sites": [["Cu", "4c", 0.2497, 0, 0.7203], ["Cd", "2a", 0, 0.992, 0], ["Sn", "2b", 0, 0.5105, 0.5], ["Se", "4c", 0.143, 0.2598, 0.8858], ["S", "4c", 0.1374, 0.7453, 0.3945]], "relaxed_in": "r²SCAN", "starting_structure": "a calculated one from the Open Quantum Materials Database"}, "ground_state": {"method": "r²SCAN", "program": "dft", "energy_above_hull_meV_per_atom": 16, "magnetic_order": "none"}, "notes_on_the_results": {"notes": ["The undoped crystal's own electrons and holes change the coefficient by 10 μV/K or more up to 10¹⁸ per cm³ at 600 K and up to 10¹⁹ at 900 K, and the second set's often at heavier doping and lower temperature too. Those values hang on the gap, and on giving electrons and holes the same relaxation time. r²SCAN usually makes a gap too narrow. HSE06 gives these bands a gap of 0.83 eV.", "The bands have a gap of 0.12 eV, against a gap of 0.12 eV without spin–orbit coupling. A narrow gap or an overlap can change much with the method, and these results with it.", "Within 0.3 eV of their bottom, the conduction bands have minima at Γ (one valley).", "A null Seebeck coefficient at one doping is where the Fermi level would lie over 0.5 eV beyond the gap, which wasn't calculated.", "The highest power factor is sought among the dopings of 10¹⁷ to 10²¹ per cm³ that give the coefficient the carriers' own sign, and leave the Fermi level within 0.5 eV of the gap. At 600 and 900 K it is still rising at one of those limits. At 300, 600 and 900 K its coefficient is under 100 μV/K in size, so the carriers' own conduction of heat would leave a poor thermoelectric."]}, "run_times": {"this_property": ["r²SCAN+SOC single point with band energies, 4 runs (8 atoms, 96 k-points): from 33 s (bands at 35 k-points) to 1.7 min (bands at 221 k-points) on 16 vCPUs (Intel Xeon), summing to 4.2 min.", "BoltzTraP2, band interpolation and Boltzmann transport (8 atoms, 12 bands, 435 irreducible k-points): 23 s on 4 vCPUs (AMD EPYC).", "BoltzTraP2, band interpolation and search for valleys (8 atoms, 12 bands, 435 irreducible k-points): 18 s on 4 vCPUs (AMD EPYC).", "Together these used 69 vCPU-minutes."]}}